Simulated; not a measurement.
{"formula": "C12H10Br2FeN2O6", "space_group": "P2_1/c", "property": "electric field gradients and quadrupole couplings", "method": {"name": "r²SCAN+rVV10", "program": "dft", "known_error": "In our tests on 74 crystals, none a known magnet or with a U, 83 quadrupole couplings lay typically 10% from the measured ones, but small ones can be far off, and in four salts with nearly degenerate d orbitals Fe's Mössbauer splittings were mostly 1.6 to 3 times too large."}, "notes": ["The gradients are for atoms at rest. Vzz is the tensor's principal value of largest size. A coupling is the size of eQVzz/h, for the isotope's tabulated quadrupole moment Q (Stone, IAEA, INDC(NDS)-0833, 2021). A site's number counts its element's sites in the structure's order.", "The gradients are those of the magnetic state, whose order, uneven filling of the orbitals or slight distortion can give a site a gradient or an asymmetry that the structure's symmetry forbids. Where it makes a site's atoms differ, the largest is given. An NQR line leaves out the hyperfine field of that order, which would split it.", "Our tests had no ²H, and no ¹⁴N in a molecule. Where water or a CH₃, NH₃ or NH₄ group turns, a measured coupling is an average, and can be far smaller.", "The remaining notes are on the crystal's structure and ground state.", "Without a U, the gap in r²SCAN+rVV10 of a compound with moments on an open d shell can be several times too narrow.", "r²SCAN+rVV10 can choose the wrong magnetic order, or give one to a crystal that really has none."], "caution": "Some of these results are doubtful; see the notes after them.", "structure": {"cell": {"a": 10.179, "b": 9.935, "c": 6.927, "beta": 96.14}, "sites": [["N", "4e", 0.1485, 0.1502, 0.9843], ["H", "4e", 0.0139, 0.2068, 0.3736], ["H", "4e", 0.1611, 0.7296, 0.4607], ["H", "4e", 0.1687, 0.6243, 0.2877], ["H", "4e", 0.2994, 0.0204, 0.0851], ["H", "4e", 0.3947, 0.057, 0.6017], ["Fe", "2a", 0, 0, 0], ["C", "4e", 0.1138, 0.2227, 0.4398], ["C", "4e", 0.1533, 0.5262, 0.9328], ["C", "4e", 0.1989, 0.1146, 0.4796], ["C", "4e", 0.2735, 0.125, 0.0575], ["C", "4e", 0.3268, 0.1393, 0.5655], ["C", "4e", 0.3642, 0.2278, 0.0976], ["O", "4e", 0.0696, 0.5459, 0.7881], ["O", "4e", 0.1407, 0.6355, 0.4178], ["O", "4e", 0.2016, 0.6186, 0.0438], ["Br", "4e", 0.4623, 0.6838, 0.2976]], "relaxed_in": "r²SCAN+rVV10", "starting_structure": "a measured one from the Crystallography Open Database"}, "values": {"sites": {"N": {"Vzz_1e21_V_per_m2": -7.29, "asymmetry": 0.15, "isotope": "14N", "quadrupole_coupling_size_MHz": 3.6, "highest_NQR_line_MHz": 2.84}, "H1": {"Vzz_1e21_V_per_m2": 2.81, "asymmetry": 0.08, "isotope": "2H", "quadrupole_coupling_size_MHz": 0.194, "highest_NQR_line_MHz": 0.15}, "H2": {"Vzz_1e21_V_per_m2": 2.78, "asymmetry": 0.17, "isotope": "2H", "quadrupole_coupling_size_MHz": 0.192, "highest_NQR_line_MHz": 0.152}, "H3": {"Vzz_1e21_V_per_m2": 3.42, "asymmetry": 0.13, "isotope": "2H", "quadrupole_coupling_size_MHz": 0.236, "highest_NQR_line_MHz": 0.184}, "H4": {"Vzz_1e21_V_per_m2": 2.76, "asymmetry": 0.07, "isotope": "2H", "quadrupole_coupling_size_MHz": 0.191, "highest_NQR_line_MHz": 0.147}, "H5": {"Vzz_1e21_V_per_m2": 2.83, "asymmetry": 0.05, "isotope": "2H", "quadrupole_coupling_size_MHz": 0.195, "highest_NQR_line_MHz": 0.149}, "Fe": {"Vzz_1e21_V_per_m2": 17.4, "asymmetry": 0.58}, "C1": {"Vzz_1e21_V_per_m2": 3.01, "asymmetry": 0.84}, "C2": {"Vzz_1e21_V_per_m2": 3.55, "asymmetry": 0.27}, "C3": {"Vzz_1e21_V_per_m2": 2.46, "asymmetry": 0.32}, "C4": {"Vzz_1e21_V_per_m2": 2.56, "asymmetry": 0.91}, "C5": {"Vzz_1e21_V_per_m2": 3.27, "asymmetry": 0.16}, "C6": {"Vzz_1e21_V_per_m2": -3.22, "asymmetry": 0.47}, "O1": {"Vzz_1e21_V_per_m2": -13.4, "asymmetry": 0.63, "isotope": "17O", "quadrupole_coupling_size_MHz": 8.26, "highest_NQR_line_MHz": 2.32}, "O2": {"Vzz_1e21_V_per_m2": -13.6, "asymmetry": 0.64, "isotope": "17O", "quadrupole_coupling_size_MHz": 8.41, "highest_NQR_line_MHz": 2.36}, "O3": {"Vzz_1e21_V_per_m2": -12.2, "asymmetry": 0.62, "isotope": "17O", "quadrupole_coupling_size_MHz": 7.57, "highest_NQR_line_MHz": 2.13}, "Br": {"Vzz_1e21_V_per_m2": 76.9, "asymmetry": 0.04, "Vzz_axis": "towards a neighbouring C", "isotope": "79Br", "quadrupole_coupling_size_MHz": 574, "highest_NQR_line_MHz": 287}}}, "ground_state": {"method": "r²SCAN+rVV10", "program": "dft", "energy_above_hull_meV_per_atom": 238, "magnetic_order": "ferromagnetic", "kind_of_order_is_decided_in_this_method": false}, "notes_on_the_results": {"notes": ["Among the atoms of Br, Vzz lies along 2 different directions.", "Where the asymmetry is near 1, Vzz's sign and axis say little.", "The remaining notes are on the crystal's structure and ground state.", "Its volume ends 5% smaller than in the measured structure from which it began. The calculation leaves out thermal and zero-point expansion.", "The magnetic order is undecided, since the lowest states are too close to rank with confidence."]}, "run_times": {"this_property": ["r²SCAN+rVV10 single point with electric field gradients, 3 runs (66 atoms, 60 k-points, spin-polarised): 1.9 to 4.3 min each on 16 vCPUs (AMD EPYC), summing to 9.7 min.", "r²SCAN+rVV10 single point (66 atoms, 60 k-points, spin-polarised): 4.1 min on 16 vCPUs (AMD EPYC).", "Together these used 3.7 vCPU-hours."]}}